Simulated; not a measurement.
{"formula": "CrPa2O7", "space_group": "R-3m", "property": "relaxed structure and formation energy", "method": {"name": "r²SCAN", "program": "dft", "known_error": "On compounds of Pa to Cm in our tests, with or without rVV10, it missed over 50 measured formation enthalpies by 0.07 to 0.08 eV per atom and 147 volumes by 2.2% on average. Its competing phases and elements may have used any of our builds. Put on one zero, their energies agreed within 0.13 meV per atom in nine of ten, but about one magnetic run in fifty ended in another state."}, "notes": ["A learned potential took the relaxation's first steps, and DFT finished it. No distortion of lower symmetry was looked for, except any that an order of spins or orbitals brings, so the crystal may be unstable against one.", "The values with spin–orbit coupling rest on a further run, with no atom moved and the spins started along c. All the others leave it out. With Pa to Cm we haven't tested the coupling's effect on the formation energy against measurement, and it can differ much between functionals and between programs.", "The hull is built from a list of measured and predicted phases of these elements, in the same method. Most of those were relaxed by a learned potential and then loosely by DFT, which in a few left the potential's cell as it was.", "In our tests the cohesive energies of 22 transition metals missed by 0.4 eV per atom on average, and a compound carries its elements' errors in proportion.", "In our tests the cohesive energies of Th to Cm missed by up to 1 eV per atom.", "A label such as O1 counts that element's sites, in the structure's order.", "Our list of phases has no other structure of this formula, so none was compared.", "Few compounds of Pa have been made, so a missing competing phase is likelier than usual.", "Protactinium has no stable isotope, so this crystal is radioactive.", "Without a U, r²SCAN can turn an insulating oxide or halide with moments into a metal.", "r²SCAN can give a metal moments that are too large, or that the real one lacks, and can choose the wrong order."], "caution": "Some of these results are doubtful; see the notes after them.", "values": {"formation_energy_eV_per_atom": -3.129, "energy_above_hull_meV_per_atom": 220, "cohesive_energy_eV_per_atom": 6.74, "band_gap_eV": 0.0, "states_at_fermi_level_per_eV_per_atom": 0.04, "unenhanced_sommerfeld_coefficient_mJ_per_K2_per_mol_of_atoms": 0.1, "density_g_per_cm3": 8.58, "volume_Å3_per_atom": 12.12, "magnetic_order": "ferromagnetic", "kind_of_order_is_decided_in_this_method": false, "net_moment_μB_per_formula_unit": 2.0, "formation_energy_with_spin_orbit_eV_per_atom": -3.148, "band_gap_with_spin_orbit_eV": 0.0, "states_at_fermi_level_with_spin_orbit_per_eV_per_atom": 0.04, "dimensions_of_bonding": 3, "is_polar": false, "nearest_neighbours_Å": {"Cr–O": 1.93, "Pa–O": 2.09}, "neighbours": {"Cr": "8 O (2 at 1.93 and 6 at 2.23 Å, the nearest two 180° apart)", "Pa": "8 O at 2.09 to 2.37 Å [PaO₈ cube]", "O1": "2 Pa at 2.09 Å (180° apart)", "O2": "1 Cr at 1.93 Å and 3 Pa at 2.35 Å", "O3": "3 Pa at 2.23 Å", "O4": "3 Cr at 2.23 Å and 1 Pa at 2.37 Å"}, "shortest_distances_of_other_pairs_Å": {"Cr–Pa": 3.55, "Cr–Cr": 3.78, "Pa–Pa": 3.78}, "lowest_mixture_of_other_formulas": [{"formula": "Pa2O5", "space_group": "R-3m", "share_of_atoms": 0.7, "formation_energy_eV_per_atom": -3.848, "structure_is_from": "our own calculations"}, {"formula": "CrO2", "space_group": "P4_2/mnm", "share_of_atoms": 0.3, "formation_energy_eV_per_atom": -2.185, "structure_is_from": "the Materials Project"}], "energy_above_that_mixture_meV_per_atom": 220}, "structure": {"cell": {"a": 3.784, "c": 29.324}, "sites": [["Cr", "3a", 0, 0, 0], ["Pa", "6c", 0, 0, 0.4286], ["O", "3b", 0, 0, 0.5], ["O", "6c", 0, 0, 0.0658], ["O", "6c", 0, 0, 0.2233], ["O", "6c", 0, 0, 0.3479]], "relaxed_in": "r²SCAN", "before_relaxation": {"source": "a calculated one from the Alexandria database", "space_group": "R-3m", "cell": {"a": 3.81, "c": 29.752}, "sites": [["Cr", "3a", 0, 0, 0], ["Pa", "6c", 0, 0, 0.4293], ["O", "3b", 0, 0, 0.5], ["O", "6c", 0, 0, 0.0669], ["O", "6c", 0, 0, 0.2228], ["O", "6c", 0, 0, 0.3486]]}}, "notes_on_the_results": {"notes": ["The states at the Fermi level are averaged over about 0.1 eV. Its bands overlap so little that this average may be what gives it most of them, so they and the Sommerfeld coefficient are only rough.", "Through its 8 O, Cr shares edges with 6 Cr and 6 Pa. Through its 8 O, Pa shares edges with 3 Cr and 6 Pa, and a corner with 1 Pa.", "The formation energy is relative to antiferromagnetic bcc Cr, tetragonal Pa and O₂ molecules.", "The magnetic order is undecided, since the lowest states are too close to rank with confidence.", "The Cr ions lie on a symmetry axis and, by a rough count from the net moment, may have their d level partly filled, and no run started from a Jahn–Teller distortion that alternates from ion to ion. So r²SCAN could have missed a gap that needs such a distortion, or an order of the orbitals or charges.", "It has no gap, as the valence and conduction bands overlap, by at least 0.14 eV.", "With spin–orbit coupling it has no gap, as the valence and conduction bands, of both spins together, overlap by at least 0.15 eV. Without it there is none, as they overlap by at least 0.14 eV. The two overlaps come from different k-points, so a change in them needn't all be the coupling's."]}, "run_times": {"relaxation_and_ground_state": ["The learned potential PET-OMat, first guess at the structure, which DFT may not use (10 atoms): 11 s on 4 vCPUs (Intel Xeon).", "r²SCAN single point, 7 runs (10 atoms): from 10 s (100 k-points, spin-polarised) to 30 s (392 k-points, spin-polarised, light settings) on 4 vCPUs (Intel Xeon), summing to 2.2 min.", "r²SCAN single point, 10 runs (spin-polarised): from 6 s (20 atoms, 169 k-points, light settings) to 73 s (40 atoms, 400 k-points, light settings) on 16 vCPUs, summing to 3.9 min.", "r²SCAN relaxation (10 atoms, 432 k-points, spin-polarised, 7 steps): 10 s on 16 vCPUs (AMD EPYC).", "r²SCAN single point with band energies, 5 runs (10 atoms, 784 k-points, spin-polarised): from 7 s (bands at 22 k-points) to 15 s (bands at 739 k-points) on 16 vCPUs, summing to 55 s.", "r²SCAN single point with density of states (10 atoms, 169 k-points, 1,352-point k-mesh for the density of states, spin-polarised): 23 s on 16 vCPUs (Intel Xeon).", "r²SCAN+SOC single point with density of states (10 atoms, 169 k-points, 1,352-point k-mesh for the density of states): 24 s on 16 vCPUs (Intel Xeon).", "r²SCAN+SOC single point with band energies (10 atoms, 169 k-points, bands at 14 k-points): 21 s on 16 vCPUs (Intel Xeon).", "Together these used 1.8 vCPU-hours."]}}